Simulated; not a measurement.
{"formula": "CsCaBr3", "space_group": "Pm-3m", "property": "band gap under pressure", "method": {"name": "r²SCAN+rVV10, from cells of slightly less and more volume with the shape and atoms relaxed, at 0 K", "program": "dft", "known_error": "In our tests of r²SCAN on nine mostly stiff crystals without moments, the gap's dE/d ln V was on average 1.0 eV from the measured one and its dE/dP 7 meV per GPa, though a soft crystal's error per GPa can be many times that."}, "notes": ["The remaining notes are on the crystal's structure and ground state.", "The gap of a halide in r²SCAN+rVV10 is typically 25 to 35% too narrow, by our tests."], "structure": {"cell": {"a": 5.656}, "sites": [["Cs", "1a", 0, 0, 0], ["Ca", "1b", 0.5, 0.5, 0.5], ["Br", "3c", 0, 0.5, 0.5]], "relaxed_in": "r²SCAN+rVV10", "starting_structure": "a calculated one from the Materials Project"}, "values": {"gap_slope_with_pressure_meV_per_GPa": 126, "gap_slope_with_log_volume_eV": -3.08, "least_direct_gap_slope_with_log_volume_eV": -2.93, "hydrostatic_bulk_modulus_GPa": 24.4}, "ground_state": {"method": "r²SCAN+rVV10", "program": "dft", "energy_above_hull_meV_per_atom": 0, "band_gap_eV": 5.18, "magnetic_order": "none"}, "notes_on_the_results": {"notes": ["With 2% less and more volume (steps of 0.02 in ln V), and the shape and atoms relaxed, the pressure changes by +0.51 and −0.47 GPa, which is a bulk modulus of 24.4 GPa.", "The r²SCAN+rVV10 gap changes by +62 meV when squeezed and by −61 meV when stretched, so dE/d ln V is −3.08 eV and dE/dP is 126.3 meV per GPa.", "The least direct gap changes by +58 meV when squeezed and by −59 meV when stretched, so its dE/d ln V is −2.93 eV and its dE/dP is 119.9 meV per GPa."]}, "run_times": {"this_property": ["r²SCAN+rVV10 relaxation in a fixed cell, 3 runs (5 atoms, 256 k-points, 1 step): 7 to 9 s each on 4 vCPUs (AMD EPYC), summing to 23 s.", "r²SCAN+rVV10 single point with band energies, 3 runs (5 atoms, 54 k-points, bands at 26 k-points): 7 to 8 s each on 4 vCPUs (AMD EPYC), summing to 22 s.", "Together these used 3.0 vCPU-minutes."]}}